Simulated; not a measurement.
{"formula": "Ir6Ga5Al", "space_group": "Immm", "property": "Bader charges", "method": {"name": "r²SCAN, with Bader's analysis of the density", "program": "our DFT code", "known_error": "In our tests on over 100 crystals, our DFT code's and VASP's mean charges of an element differed by 0.01 e in the median, and by about 0.3 e at most, in perchlorates, where our DFT code's match a calculation with all the electrons."}, "notes": ["Sites are numbered by element in the order of the structure's list, and are given only where an element's atoms differ by 0.05 e or more.", "A Bader charge is not an oxidation state: in a salt it's usually smaller, and in an alloy it also counts how the atoms share the space.", "Our own script averages the atoms' charges, and gives any maximum of the density on a bond between two like atoms of a non-metal or metalloid to those atoms.", "Electrons between the atoms, as in an electride, count as an atom's unless the density has a maximum there.", "The values leave out spin–orbit coupling."], "structure": {"cell": {"a": 4.268, "b": 6.048, "c": 12.815}, "sites": [["Ir", "4g", 0, 0.2508, 0], ["Ir", "8l", 0, 0.2495, 0.3337], ["Ga", "2b", 0, 0.5, 0.5], ["Ga", "4i", 0, 0, 0.1669], ["Ga", "4j", 0.5, 0, 0.3348], ["Al", "2c", 0.5, 0.5, 0]], "relaxed_in": "r²SCAN", "starting_structure": "a calculated one from the Alexandria database"}, "values": {"mean_charges_e": {"Ir": -1.11, "Ga": 0.88, "Al": 2.26}, "charges_of_unlike_sites_e": {"Ir1": -1.22, "Ir2": -1.06}, "mean_basin_volumes_Å3": {"Ir": 18.7, "Ga": 9.7, "Al": 4.3}}, "ground_state": {"method": "r²SCAN", "program": "our DFT code", "energy_above_hull_meV_per_atom": 15, "magnetic_order": "none"}, "run_times": {"this_property": ["Our DFT code, r²SCAN single point with Bader charges (12 atoms, 540 k-points): 38 s on 4 vCPUs (AMD EPYC)."]}}